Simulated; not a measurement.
{"formula": "Fr2Pa2S5", "space_group": "Cmce", "property": "magnetic ground state among collinear orders", "method": {"name": "r²SCAN+rVV10", "program": "dft", "known_error": "On compounds of Ce, Yb and the actinides in our tests, it told rightly whether a magnet has a net moment or is an antiferromagnet in 29 of 41, and gave moments to 30 of 43 that have no magnetic order."}, "notes": ["The moments are spins alone, and a site's is that within a sphere whose radius is about 0.4 of its atom's shortest bond.", "A label such as S1 counts that element's sites, in the structure's order.", "The values with spin–orbit coupling rest on a further run, with no atom moved and the spins started along c. All the others leave it out.", "Nearly all the compounds of Fr from which the hull is built are copies of like elements' compounds, so a missing competing phase is likelier than usual.", "Few compounds of Pa have been made, so a missing competing phase is likelier than usual.", "A partly filled 5f shell has several states in r²SCAN, and a calculation can end in one that is up to 0.1 eV per atom above the lowest, with another gap and another ranking of the magnetic orders.", "The moments on protactinium are the spins alone, without the orbital moment, which opposes the spin and is usually as large or larger. The real moments on protactinium, and their order, may be quite different, or they may vanish.", "r²SCAN puts the filled 5f levels of protactinium too high and the empty ones too low, so the real gap may be much wider than r²SCAN's.", "The ground state's two gaps alone don't show whether spin–orbit coupling has inverted the bands."], "caution": "Some of these results are doubtful; see the notes after them.", "structure": {"cell": {"a": 17.151, "b": 7.669, "c": 7.675}, "sites": [["Fr", "8d", 0.2094, 0, 0], ["Pa", "8f", 0, 0.1603, 0.3397], ["S", "4a", 0, 0, 0], ["S", "16g", 0.1003, 0.1448, 0.6446]], "relaxed_in": "r²SCAN+rVV10", "starting_structure": "a guess, made by putting other elements into another crystal's structure, with its cell estimated from like compounds, by learned potentials and a fit to DFT's volumes"}, "values": {"magnetic_order": "ferromagnetic", "kind_of_order_is_decided_in_this_method": false, "net_moment_μB_per_formula_unit": 2.0, "magnetisation_T": 0.092, "site_moments_μB": {"Pa": 0.8, "S1": -0.03}, "with_spin_orbit": {"sizes_of_spin_moments_μB": {"Pa": 0.71}, "net_spin_moment_μB_per_formula_unit": 1.84}, "without_it_on_the_same_k_points": {"sizes_of_spin_moments_μB": {"Pa": 0.8}, "net_spin_moment_μB_per_formula_unit": 2.0}}, "ground_state": {"method": "r²SCAN+rVV10", "program": "dft", "energy_above_hull_meV_per_atom": 0}, "notes_on_the_results": {"notes": ["By their coarse meshes of k-points, the list's energies can be several meV off.", "The magnetic order is undecided, since the lowest states are too close to rank with confidence. One of them has opposed spins and no net moment, and the values are for another. The pairs that S bridges at over 140° are Pa–S–Pa at 5.76 Å (180°).", "This is the lowest state found from 13 collinear starts. The list's distances and energies, per Pa, are from rougher runs with fewer k-points, on the structure relaxed from parallel spins. With the full k-points, and relaxed only where that promised a gain, the best other state lies within 0.1 meV per Pa of it. The list leaves out further states, from +37 up."]}}